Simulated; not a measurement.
{"formula": "AlCrRhO6", "space_group": "P4_2nm", "property": "plasma frequency and Fermi velocity", "method": {"name": "r²SCAN", "program": "The DFT code and BoltzTraP2 26.3.1", "known_error": "In our tests on 28 metals, its plasma frequencies missed the measured ones by 13% in the median and were mostly too high, most of all in the magnets Fe and FeSn, at 1.7 and 2.6 times the measured."}, "notes": ["BoltzTraP2 interpolated the bands from 126 irreducible k-points. The sums over the Fermi surface are at 300 K, without spin–orbit coupling. The plasma frequency is Drude's, unscreened. All electrons are taken to have one mean free path λ, which isn't calculated. Correlations that make electrons heavier are left out.", "These are the figures of the magnetic order that is given, and can change much with that order.", "The remaining notes are on the crystal's structure and ground state.", "Without a U, r²SCAN can turn an insulating oxide or halide with moments into a metal.", "r²SCAN can give a metal moments that are too large, or that the real one lacks, and can choose the wrong order."], "caution": "The crystal's structure or ground state is in some doubt; see the notes after the results.", "values": {"plasma_frequency_eV": 1.63, "rms_fermi_velocity_1e5_m_per_s": 1.93, "resistivity_times_mean_free_path_1e-16_ohm_m2": 37.1, "lowest_plasma_frequency_eV": 1.4, "highest_plasma_frequency_eV": 2.02, "resistivity_times_mean_free_path_along_best_axis_1e-16_ohm_m2": 24.6, "resistivity_times_mean_free_path_along_worst_axis_1e-16_ohm_m2": 49.7, "spin_polarisation_of_current_percent": 100}, "structure": {"cell": {"a": 4.432, "c": 8.77}, "sites": [["Al", "2a", 0, 0, 0], ["Cr", "2a", 0, 0, 0.3314], ["Rh", "2a", 0, 0, 0.6676], ["O", "4c", 0.19, 0.19, 0.1665], ["O", "4c", 0.1994, 0.1994, 0.8393], ["O", "4c", 0.1976, 0.1976, 0.4933]], "relaxed_in": "r²SCAN", "starting_structure": "a calculated one from the Alexandria database"}, "ground_state": {"method": "r²SCAN", "program": "dft", "energy_above_hull_meV_per_atom": 71, "magnetic_order": "ferrimagnetic"}, "notes_on_the_results": {"notes": ["The plasma frequency is 1.40 eV in the ab plane and 2.02 along c, with a root mean square of 1.63.", "The resistivity times λ is 49.7 × 10⁻¹⁶ Ω m² in the ab plane and 24.6 along c, with a harmonic mean of 37.1.", "The mean plasma frequency is 1.63 eV for the spin of the positive moments and 0.00 eV for the spin of the negative moments, which add in squares. In these sums the two spins have 0.26 and 0.00 states per eV and atom. With one relaxation time, the current's spin polarisation is 100%, in favour of the spin of the positive moments.", "The remaining notes are on the crystal's structure and ground state.", "The ground state leaves out spin–orbit coupling, which is strong on Rh, and can change or remove the moments, and with them the order and any gap."]}, "run_times": {"this_property": ["r²SCAN single point with band energies, 3 runs (18 atoms, 512 k-points, spin-polarised): from 27 s (bands at 56 k-points) to 55 s (bands at 320 k-points) on 16 vCPUs (AMD EPYC), summing to 2.0 min.", "BoltzTraP2, band interpolation and Boltzmann transport, 2 runs (18 atoms, 9 bands): 3 s (56 irreducible k-points) and 3 s (126 irreducible k-points) on 4 vCPUs (AMD EPYC).", "Together these used 32 vCPU-minutes."]}}